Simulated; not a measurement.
{"formula": "CaRu2C2", "space_group": "Fddd", "property": "relaxed structure and formation energy", "method": {"name": "r²SCAN", "program": "dft", "known_error": "On alloys and other crystals with few anions or none in our tests, it missed measured formation enthalpies by 0.05 eV per atom and volumes by 1.5% on average. Its competing phases and elements may have used one too. Put on one zero, their energies agreed within 0.13 meV per atom in nine of ten, but about one magnetic run in fifty ended in another state."}, "notes": ["A learned potential took the relaxation's first steps, and DFT finished it. No distortion of lower symmetry was looked for, except any that an order of spins or orbitals brings, so the crystal may be unstable against one.", "The hull is built from a list of measured and predicted phases of these elements, in the same method. Most of those were relaxed by a learned potential and then loosely by DFT, which in a few left the potential's cell as it was.", "In our tests the cohesive energies of 22 transition metals missed by 0.4 eV per atom on average, and a compound carries its elements' errors in proportion.", "The states at the Fermi level are averaged over about 0.1 eV.", "Our list of phases has no other structure of this formula, so none was compared."], "values": {"formation_energy_eV_per_atom": -0.134, "energy_above_hull_meV_per_atom": 6, "cohesive_energy_eV_per_atom": 6.12, "band_gap_eV": 0.0, "states_at_fermi_level_per_eV_per_atom": 0.16, "unenhanced_sommerfeld_coefficient_mJ_per_K2_per_mol_of_atoms": 0.38, "density_g_per_cm3": 6.58, "volume_Å3_per_atom": 13.44, "magnetic_order": "none", "dimensions_of_bonding": 3, "is_polar": false, "nearest_neighbours_Å": {"Ru–C": 2.0, "Ca–C": 2.84}, "neighbours": {"Ca": "6 C (2 at 2.84 and 4 at 2.96 Å) and 8 Ru (4 at 2.93 and 4 at 3.35 Å) [4 more C at 3.48 Å]", "Ru": "4 C (2 at 2.00 and 2 at 2.09 Å), 3 Ru (1 at 2.65 and 2 at 2.72 Å) and 4 Ca (2 at 2.93 and 2 at 3.35 Å) [RuC₄ tetrahedron, angles 97 to 126°]", "C": "4 Ru (2 at 2.00 and 2 at 2.09 Å) and 3 Ca (1 at 2.84 and 2 at 2.96 Å)"}, "shortest_distances_of_other_pairs_Å": {"Ca–Ca": 3.65}, "lowest_mixture_of_other_formulas": [{"formula": "Ca2C3", "space_group": "C2/m", "share_of_atoms": 0.5, "formation_energy_eV_per_atom": -0.28, "structure_is_from": "our own calculations"}, {"formula": "Ru", "share_of_atoms": 0.4}, {"formula": "C", "share_of_atoms": 0.1}], "energy_above_that_mixture_meV_per_atom": 6}, "structure": {"origin_choice": 2, "cell": {"a": 6.154, "b": 8.919, "c": 9.797}, "sites": [["Ca", "8a", 0.125, 0.125, 0.125], ["Ru", "16g", 0.125, 0.125, 0.4895], ["C", "16f", 0.125, 0.4434, 0.125]], "relaxed_in": "r²SCAN", "before_relaxation": {"source": "a calculated one, made by putting other elements into a structure from the Materials Project or the Crystallography Open Database and relaxing it with the learned potential PET-OMat", "space_group": "Fddd", "origin_choice": 2, "cell": {"a": 6.343, "b": 8.903, "c": 9.623}, "sites": [["Ca", "8a", 0.125, 0.125, 0.125], ["Ru", "16g", 0.125, 0.125, 0.4873], ["C", "16f", 0.125, 0.4402, 0.125]]}}, "notes_on_the_results": {"notes": ["Through its 6 C, Ca shares edges with 4 Ca and 6 Ru, and corners with 4 Ca (Ca–C–Ca 156°) and 12 Ru. Through its 4 C, Ru shares edges with 3 Ca and 3 Ru, and corners with 6 Ca and 6 Ru (Ru–C–Ru 126 to 144°).", "The formation energy is relative to fcc Ca, hcp Ru and graphite.", "The relaxed crystal is itself among the listed phases, one from Alexandria.", "No lower state came from starting with parallel spins.", "Its electrons could fill whole bands, but these overlap the next by at least 0.93 eV."]}, "run_times": {"relaxation_and_ground_state": ["The learned potential PET-MAD, first guess at the structure, which DFT may not use (10 atoms): 10 s on 4 vCPUs (AMD EPYC).", "r²SCAN single point, 5 runs (10 atoms): from 5 s (72 k-points, spin-polarised) to 13 s (256 k-points, spin-polarised, light settings) on 4 vCPUs, summing to 44 s.", "r²SCAN relaxation (10 atoms, 288 k-points, 6 steps): 16 s on 4 vCPUs (Intel Xeon Platinum 8488C).", "r²SCAN single point with band energies (10 atoms, 360 k-points, bands at 280 k-points): 43 s on 4 vCPUs (Intel Xeon Platinum 8488C).", "Together these used 7.5 vCPU-minutes."]}}